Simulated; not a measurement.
{"material": "amorphous Sc₀.₇Al₀.₃O₁.₅ on InSb", "family": "amorphous insulators on silicon, germanium and other cubic channels", "design": {"channel": "InSb", "host": "Sc", "guest": "Al", "share": 0.3, "nitrogen": 0}, "what": "one periodic stack of amorphous Sc₀.₇Al₀.₃O₁.₅ and InSb(001), with two interfaces", "formula": "Al24In48Sc56O132Sb40", "method": "A stack is periodic, with two abrupt interfaces on InSb(001), and has no native oxide, interlayer, hydrogen or fixed charge. Both of the channel's faces end in In. The insulator has just enough extra anions to take the electrons of the faces' cut bonds. The insulator was melted and quenched between the faces by the learned potential PET-MAD, with every mass set to 25 u, under restraints that keep the channel whole, its back bonds free of anions, the anions apart and the film unpolarised. Then r²SCAN relaxed it for up to about eight steps at one k-point, with the channel's inner planes held, and lined up the two sides by the potentials at their atoms. The insulator's edges are medians over 6 cells of the glass alone, which PET-MAD quenched and r²SCAN relaxed. They are from PBE0 with 1/ε∞ of exact exchange, in one snapshot of PET-MAD's zero-point and 300 K vibrations. The channel's edges are HSE06's at r²SCAN's lattice, with the valence edge raised as spin–orbit coupling raises r²SCAN's. The code is our DFT code, but for the channel's lattice and spin–orbit shift and the glass's ε∞, which are VASP's.", "check_against_measurements": {"summary": "This method failed its check, against internal photoemission from one group on 12 channels and photoemission from seven groups on silicon. Between channels, a change in the insulator's conduction edge over the channel's valence edge was 0.68 eV off (root mean square), where 0.5 was allowed and predicting no change gives 0.70. A change of insulator was 0.69 eV off for electrons, against 0.64, and 0.87 for holes, against 0.92. Without silica, both were about twice as far off as predicting no change. Against internal photoemission, the conduction edges of insulators other than silica lay 0.5 eV too low on silicon, on average, and 0.5 eV too high on germanium. Barriers for holes were 0.7 eV too high on average, and Al₂O₃'s and HfO₂'s on silicon 0.9 to 2.3 eV too high. Nine of the alloy channels weren't compared, SiGe among them. The channel's gap, which the barrier for electrons subtracts, is unchecked, as are the density, the permittivity and the bonds.", "properties": {}}, "caveats": ["The potential feels no long-range field, and it sets where the ions near the interface end up, and so the interface's dipole. Melting eight pairs again in r²SCAN moved their mean barriers by up to 0.7 eV, and the standard errors leave that out.", "A stack has a gap if r²SCAN gives it over 0.3 eV at its one k-point. The others are averaged in, and the mean is unsound if they are the majority.", "By our own rule, a cell is partly crystallised if its cations' strongest Bragg peak is over half a perfect crystal's. Glassy ones have 0.15 to 0.4 of it, and some lie between.", "The hybrid's gaps of these glasses can miss those of real films by about 2 eV either way. Silica's is 9.9 eV against a measured 8.9 (Afanas'ev and Stesmans, 2000)."], "caution": "Some of these results are doubtful; see the notes after them.", "this_stack": {"electron_barrier_ev": 3.332, "hole_barrier_ev": 2.95, "r2scan_gap_at_one_k_point_ev": 1.043}, "mean_of_all_stacks": {"electron_barrier_ev": 3.36, "hole_barrier_ev": 2.921, "percent_with_a_gap": 100.0}, "partly_crystallised": false, "strongest_bragg_peak_of_the_cations": 0.144, "mean_atom_of_the_channel_faces": {"bonds_to_insulator_anions": 2.438, "bonds_to_insulator_cations": 0.25, "bonds_along_the_face": 0.0, "share_with_under_four_bonds": 0.062}, "largest_force_left_ev_angstrom": 0.828, "quench_ps": 13.8, "structure_from_learned_potential": {"lattice_angstrom": [[13.113, 0.0, 0.0], [0.0, 13.113, 0.0], [0.0, 0.0, 34.403]], "sites_fractional": [["In", 0.9974, 0.99, 0.4841], ["In", 0.2296, 0.2249, 0.479], ["In", 0.0171, 0.5076, 0.4989], ["In", 0.2931, 0.8147, 0.478], ["In", 0.5132, 0.0115, 0.477], ["In", 0.7214, 0.2396, 0.4692], ["In", 0.5433, 0.5009, 0.4644], ["In", 0.7983, 0.7721, 0.4795], ["Sb", 0.1272, 0.3864, 0.4379], ["Sb", 0.3703, 0.1208, 0.4271], ["Sb", 0.1304, 0.8849, 0.4295], ["Sb", 0.3859, 0.6403, 0.4332], ["Sb", 0.6438, 0.3744, 0.4138], ["Sb", 0.8825, 0.1276, 0.4358], ["Sb", 0.641, 0.8763, 0.434], ["Sb", 0.8947, 0.6164, 0.4364], ["In", 0.0073, 0.2582, 0.385], ["In", 0.2505, 0.0019, 0.3791], ["In", 0.0032, 0.7503, 0.3838], ["In", 0.258, 0.5094, 0.3846], ["In", 0.4929, 0.2461, 0.3802], ["In", 0.7557, 0.0045, 0.3833], ["In", 0.5071, 0.7568, 0.3826], ["In", 0.7703, 0.5194, 0.3791], ["Sb", 0.125, 0.125, 0.3335], ["Sb", 0.375, 0.375, 0.3335], ["Sb", 0.125, 0.625, 0.3335], ["Sb", 0.375, 0.875, 0.3335], ["Sb", 0.625, 0.125, 0.3335], ["Sb", 0.875, 0.375, 0.3335], ["Sb", 0.625, 0.625, 0.3335], ["Sb", 0.875, 0.875, 0.3335], ["In", 0.0, 0.0, 0.2859], ["In", 0.25, 0.25, 0.2859], ["In", 0.0, 0.5, 0.2859], ["In", 0.25, 0.75, 0.2859], ["In", 0.5, 0.0, 0.2859], ["In", 0.75, 0.25, 0.2859], ["In", 0.5, 0.5, 0.2859], ["In", 0.75, 0.75, 0.2859], ["Sb", 0.125, 0.375, 0.2382], ["Sb", 0.375, 0.125, 0.2382], ["Sb", 0.125, 0.875, 0.2382], ["Sb", 0.375, 0.625, 0.2382], ["Sb", 0.625, 0.375, 0.2382], ["Sb", 0.875, 0.125, 0.2382], ["Sb", 0.625, 0.875, 0.2382], ["Sb", 0.875, 0.625, 0.2382], ["In", 0.0, 0.25, 0.1906], ["In", 0.25, 0.0, 0.1906], ["In", 0.0, 0.75, 0.1906], ["In", 0.25, 0.5, 0.1906], ["In", 0.5, 0.25, 0.1906], ["In", 0.75, 0.0, 0.1906], ["In", 0.5, 0.75, 0.1906], ["In", 0.75, 0.5, 0.1906], ["Sb", 0.125, 0.125, 0.1429], ["Sb", 0.375, 0.375, 0.1429], ["Sb", 0.125, 0.625, 0.1429], ["Sb", 0.375, 0.875, 0.1429], ["Sb", 0.625, 0.125, 0.1429], ["Sb", 0.875, 0.375, 0.1429], ["Sb", 0.625, 0.625, 0.1429], ["Sb", 0.875, 0.875, 0.1429], ["In", 0.9969, 0.0023, 0.0939], ["In", 0.248, 0.2515, 0.0947], ["In", 0.0038, 0.5005, 0.0941], ["In", 0.2529, 0.7469, 0.0925], ["In", 0.4985, 0.998, 0.0942], ["In", 0.756, 0.2435, 0.0971], ["In", 0.5041, 0.4959, 0.0944], ["In", 0.7563, 0.7458, 0.0919], ["Sb", 0.1418, 0.3892, 0.046], ["Sb", 0.3743, 0.1259, 0.0464], ["Sb", 0.1295, 0.8813, 0.0467], ["Sb", 0.3769, 0.6113, 0.0432], ["Sb", 0.6523, 0.3836, 0.0492], ["Sb", 0.8543, 0.1082, 0.0451], ["Sb", 0.6059, 0.8538, 0.0469], ["Sb", 0.893, 0.6282, 0.0411], ["In", 0.9728, 0.2751, 0.026], ["In", 0.263, 0.9889, 0.9943], ["In", 0.0366, 0.7493, 0.9909], ["In", 0.268, 0.5304, 0.9763], ["In", 0.5414, 0.2337, 0.011], ["In", 0.6888, 0.9877, 0.9941], ["In", 0.4834, 0.7364, 0.9864], ["In", 0.7984, 0.4729, 0.9925], ["Sc", 0.5444, 0.7851, 0.717], ["Sc", 0.9602, 0.3022, 0.7899], ["O", 0.5094, 0.356, 0.7995], ["Sc", 0.914, 0.5227, 0.7138], ["O", 0.7615, 0.4089, 0.5866], ["O", 0.0104, 0.6398, 0.7303], ["Sc", 0.1669, 0.3924, 0.7401], ["O", 0.7873, 0.1169, 0.7084], ["O", 0.3501, 0.4096, 0.5647], ["O", 0.6725, 0.5227, 0.5121], ["O", 0.6737, 0.0478, 0.6128], ["Sc", 0.3897, 0.6021, 0.6557], ["O", 0.9826, 0.46, 0.807], ["O", 0.7485, 0.4261, 0.8138], ["O", 0.5319, 0.8433, 0.9427], ["Sc", 0.7283, 0.3889, 0.6457], ["O", 0.1913, 0.5486, 0.7451], ["Al", 0.652, 0.9364, 0.6415], ["O", 0.2565, 0.8258, 0.9092], ["O", 0.5196, 0.2692, 0.9495], ["Sc", 0.4563, 0.6763, 0.8205], ["Al", 0.5156, 0.0057, 0.7028], ["Sc", 0.4485, 0.5574, 0.9081], ["Sc", 0.3243, 0.0724, 0.6472], ["Al", 0.5132, 0.2211, 0.7948], ["O", 0.5322, 0.6876, 0.6649], ["Al", 0.26, 0.4667, 0.5986], ["O", 0.9862, 0.9221, 0.6487], ["O", 0.1722, 0.6699, 0.9707], ["Sc", 0.2626, 0.1032, 0.9082], ["Al", 0.6147, 0.9471, 0.7916], ["Sc", 0.8552, 0.3015, 0.5609], ["O", 0.692, 0.7414, 0.7182], ["Sc", 0.3342, 0.6279, 0.741], ["Al", 0.897, 0.5676, 0.9068], ["Sc", 0.8845, 0.9982, 0.694], ["O", 0.8614, 0.7203, 0.6636], ["O", 0.5882, 0.0994, 0.6787], ["O", 0.3761, 0.9403, 0.4987], ["O", 0.0616, 0.2726, 0.7457], ["Sc", 0.091, 0.5964, 0.5825], ["Sc", 0.6831, 0.5575, 0.9126], ["O", 0.557, 0.4472, 0.5661], ["O", 0.5969, 0.4811, 0.6417], ["Al", 0.6074, 0.3468, 0.9238], ["Sc", 0.4922, 0.2281, 0.5156], ["Al", 0.4448, 0.0695, 0.8493], ["Sc", 0.0347, 0.3827, 0.9397], ["O", 0.0228, 0.0556, 0.8757], ["Sc", 0.8705, 0.2553, 0.7072], ["O", 0.3853, 0.0371, 0.7025], ["O", 0.3271, 0.7886, 0.7302], ["Al", 0.843, 0.608, 0.6354], ["Sc", 0.2592, 0.0288, 0.7381], ["O", 0.6062, 0.8273, 0.8111], ["O", 0.5701, 0.6475, 0.9344], ["Sc", 0.3043, 0.4809, 0.8248], ["O", 0.1751, 0.015, 0.942], ["O", 0.5504, 0.0319, 0.8231], ["O", 0.9915, 0.3203, 0.6031], ["O", 0.3876, 0.0501, 0.9463], ["Sc", 0.5653, 0.2458, 0.6973], ["O", 0.2521, 0.3769, 0.8651], ["O", 0.7039, 0.3151, 0.7042], ["Al", 0.7973, 0.7998, 0.6968], ["Sc", 0.0799, 0.9262, 0.9074], ["Sc", 0.8491, 0.5609, 0.8147], ["Sc", 0.745, 0.4022, 0.7558], ["Sc", 0.6703, 0.6306, 0.7587], ["O", 0.1991, 0.3355, 0.6011], ["Sc", 0.504, 0.373, 0.6135], ["O", 0.641, 0.8443, 0.6047], ["Sc", 0.9905, 0.7751, 0.6306], ["O", 0.4401, 0.0245, 0.6135], ["O", 0.1661, 0.5401, 0.8278], ["O", 0.4023, 0.1742, 0.8199], ["O", 0.0431, 0.2884, 0.8975], ["O", 0.349, 0.7564, 0.6359], ["Sc", 0.1269, 0.5911, 0.6888], ["O", 0.2739, 0.3634, 0.7805], ["Sc", 0.9023, 0.0309, 0.837], ["O", 0.4671, 0.5793, 0.5153], ["Sc", 0.487, 0.8033, 0.6172], ["Sc", 0.0781, 0.6059, 0.787], ["Al", 0.2508, 0.8165, 0.7719], ["O", 0.1399, 0.8812, 0.8522], ["O", 0.4442, 0.8051, 0.876], ["Sc", 0.3151, 0.2461, 0.5768], ["Sc", 0.7142, 0.1414, 0.7631], ["O", 0.8072, 0.5518, 0.7543], ["O", 0.4791, 0.3761, 0.497], ["Sc", 0.2496, 0.8065, 0.678], ["O", 0.6106, 0.2663, 0.6351], ["Sc", 0.631, 0.3657, 0.8398], ["O", 0.3663, 0.6562, 0.9458], ["O", 0.0105, 0.0682, 0.7108], ["O", 0.4817, 0.2522, 0.5742], ["O", 0.5869, 0.1592, 0.4775], ["O", 0.7291, 0.641, 0.6106], ["O", 0.5281, 0.6574, 0.5926], ["O", 0.9215, 0.3712, 0.9801], ["O", 0.2377, 0.9421, 0.6453], ["Sc", 0.0388, 0.799, 0.7273], ["Sc", 0.7316, 0.1451, 0.6525], ["Sc", 0.2721, 0.7511, 0.5804], ["O", 0.005, 0.4975, 0.9016], ["Sc", 0.7598, 0.7788, 0.5817], ["O", 0.6903, 0.7994, 0.8865], ["Sc", 0.2993, 0.8465, 0.8536], ["O", 0.3998, 0.8395, 0.5705], ["O", 0.0633, 0.0966, 0.6124], ["Sc", 0.544, 0.1218, 0.5976], ["O", 0.7198, 0.302, 0.5255], ["Sc", 0.474, 0.4458, 0.7497], ["O", 0.0141, 0.24, 0.6718], ["O", 0.8983, 0.856, 0.7232], ["Al", 0.4941, 0.1353, 0.9398], ["O", 0.023, 0.6494, 0.5297], ["O", 0.1856, 0.1392, 0.8562], ["Al", 0.6796, 0.4206, 0.5455], ["O", 0.804, 0.5686, 0.8721], ["Sc", 0.0484, 0.7966, 0.5374], ["O", 0.8753, 0.0804, 0.6422], ["O", 0.2694, 0.602, 0.586], ["O", 0.6165, 0.4883, 0.7474], ["O", 0.3989, 0.5477, 0.7852], ["Sc", 0.1087, 0.9992, 0.6668], ["O", 0.3634, 0.4459, 0.6379], ["O", 0.444, 0.3355, 0.7037], ["O", 0.1977, 0.1172, 0.6908], ["O", 0.5195, 0.1088, 0.8907], ["O", 0.7352, 0.0123, 0.7885], ["Sc", 0.6579, 0.1276, 0.8628], ["O", 0.8228, 0.2435, 0.767], ["O", 0.8918, 0.3865, 0.7343], ["O", 0.9003, 0.8449, 0.5847], ["O", 0.6639, 0.2715, 0.8872], ["Sc", 0.0116, 0.8203, 0.8263], ["O", 0.1802, 0.4174, 0.9455], ["Al", 0.6727, 0.744, 0.8394], ["O", 0.7883, 0.9446, 0.9542], ["Sc", 0.2458, 0.2392, 0.8141], ["O", 0.5786, 0.6593, 0.8599], ["Sc", 0.141, 0.0175, 0.8179], ["O", 0.3646, 0.2313, 0.6378], ["Al", 0.3411, 0.3357, 0.6704], ["O", 0.9519, 0.3706, 0.5249], ["O", 0.7734, 0.035, 0.8723], ["O", 0.3474, 0.995, 0.8706], ["O", 0.5576, 0.9348, 0.7435], ["O", 0.218, 0.3421, 0.6889], ["Sc", 0.4016, 0.9052, 0.9242], ["O", 0.0069, 0.9587, 0.7996], ["O", 0.2668, 0.6441, 0.6846], ["O", 0.5198, 0.6912, 0.7606], ["O", 0.5719, 0.4508, 0.8904], ["O", 0.305, 0.2345, 0.9237], ["Al", 0.561, 0.761, 0.9015], ["O", 0.1261, 0.4758, 0.5471], ["O", 0.5862, 0.1008, 0.9765], ["O", 0.9191, 0.8804, 0.8657], ["O", 0.138, 0.2005, 0.5352], ["O", 0.1246, 0.7632, 0.7765], ["O", 0.3433, 0.2148, 0.5197], ["O", 0.6412, 0.2163, 0.8153], ["O", 0.5065, 0.0686, 0.5412], ["O", 0.7431, 0.6722, 0.8073], ["Sc", 0.3813, 0.9861, 0.5567], ["O", 0.1616, 0.9093, 0.7173], ["O", 0.6883, 0.4316, 0.9492], ["Sc", 0.0948, 0.3694, 0.649], ["Al", 0.1316, 0.0906, 0.5666], ["O", 0.0953, 0.2936, 0.824], ["O", 0.0518, 0.4577, 0.6956], ["O", 0.1103, 0.7556, 0.5921], ["O", 0.383, 0.5788, 0.8588], ["O", 0.7075, 0.7413, 0.5302], ["O", 0.2637, 0.0857, 0.5806], ["O", 0.1993, 0.1254, 0.7762], ["Al", 0.6059, 0.6122, 0.6314], ["O", 0.9584, 0.6214, 0.6113], ["Sc", 0.9364, 0.0036, 0.5959], ["O", 0.8221, 0.5847, 0.9467], ["Al", 0.4455, 0.4574, 0.5356], ["O", 0.8948, 0.1588, 0.5761], ["Al", 0.05, 0.191, 0.8618], ["O", 0.3215, 0.7478, 0.8077], ["Al", 0.0869, 0.1792, 0.7104], ["Sc", 0.0888, 0.4256, 0.8533], ["Sc", 0.0822, 0.3344, 0.557], ["O", 0.2608, 0.9399, 0.7905], ["O", 0.0541, 0.9909, 0.5447], ["Al", 0.2811, 0.3617, 0.9158], ["O", 0.3371, 0.8454, 0.9767], ["O", 0.0161, 0.824, 0.9396], ["O", 0.1463, 0.5105, 0.6307], ["O", 0.8292, 0.2673, 0.6464], ["Al", 0.949, 0.1979, 0.6258], ["O", 0.5566, 0.1762, 0.7495], ["O", 0.9303, 0.8498, 0.5], ["Sc", 0.7975, 0.9043, 0.9019], ["O", 0.2043, 0.795, 0.5277], ["O", 0.7561, 0.9113, 0.6718], ["O", 0.8251, 0.5032, 0.6652], ["Al", 0.2673, 0.7475, 0.95], ["O", 0.3708, 0.4501, 0.9349], ["O", 0.0977, 0.7483, 0.675], ["O", 0.9668, 0.672, 0.8183], ["O", 0.9427, 0.1796, 0.828], ["O", 0.5383, 0.8997, 0.6684], ["Sc", 0.593, 0.6316, 0.5404], ["O", 0.4193, 0.544, 0.708]]}, "structure_after_r2scan": {"lattice_angstrom": [[13.113, 0.0, 0.0], [0.0, 13.113, 0.0], [0.0, 0.0, 34.403]], "sites_fractional": [["In", 0.9924, 0.9835, 0.4816], ["In", 0.2307, 0.2299, 0.4785], ["In", 0.0055, 0.51, 0.493], ["In", 0.2924, 0.8087, 0.4764], ["In", 0.5063, 0.0149, 0.4768], ["In", 0.7187, 0.2417, 0.4704], ["In", 0.5465, 0.5117, 0.4693], ["In", 0.7868, 0.7737, 0.4845], ["Sb", 0.1291, 0.3905, 0.4377], ["Sb", 0.3661, 0.1229, 0.4266], ["Sb", 0.1289, 0.882, 0.4289], ["Sb", 0.3874, 0.6404, 0.4335], ["Sb", 0.638, 0.3794, 0.4168], ["Sb", 0.8793, 0.1275, 0.4363], ["Sb", 0.6382, 0.8797, 0.4355], ["Sb", 0.8807, 0.6223, 0.4364], ["In", 0.007, 0.2586, 0.3857], ["In", 0.2485, 0.0, 0.3787], ["In", 0.0002, 0.7481, 0.384], ["In", 0.259, 0.5101, 0.3845], ["In", 0.4939, 0.2483, 0.3806], ["In", 0.7546, 0.0039, 0.3835], ["In", 0.5082, 0.758, 0.3829], ["In", 0.7662, 0.5154, 0.379], ["Sb", 0.125, 0.125, 0.3335], ["Sb", 0.375, 0.375, 0.3335], ["Sb", 0.125, 0.625, 0.3335], ["Sb", 0.375, 0.875, 0.3335], ["Sb", 0.625, 0.125, 0.3335], ["Sb", 0.875, 0.375, 0.3335], ["Sb", 0.625, 0.625, 0.3335], ["Sb", 0.875, 0.875, 0.3335], ["In", 0.0, 0.0, 0.2859], ["In", 0.25, 0.25, 0.2859], ["In", 0.0, 0.5, 0.2859], ["In", 0.25, 0.75, 0.2859], ["In", 0.5, 0.0, 0.2859], ["In", 0.75, 0.25, 0.2859], ["In", 0.5, 0.5, 0.2859], ["In", 0.75, 0.75, 0.2859], ["Sb", 0.125, 0.375, 0.2382], ["Sb", 0.375, 0.125, 0.2382], ["Sb", 0.125, 0.875, 0.2382], ["Sb", 0.375, 0.625, 0.2382], ["Sb", 0.625, 0.375, 0.2382], ["Sb", 0.875, 0.125, 0.2382], ["Sb", 0.625, 0.875, 0.2382], ["Sb", 0.875, 0.625, 0.2382], ["In", 0.0, 0.25, 0.1906], ["In", 0.25, 0.0, 0.1906], ["In", 0.0, 0.75, 0.1906], ["In", 0.25, 0.5, 0.1906], ["In", 0.5, 0.25, 0.1906], ["In", 0.75, 0.0, 0.1906], ["In", 0.5, 0.75, 0.1906], ["In", 0.75, 0.5, 0.1906], ["Sb", 0.125, 0.125, 0.1429], ["Sb", 0.375, 0.375, 0.1429], ["Sb", 0.125, 0.625, 0.1429], ["Sb", 0.375, 0.875, 0.1429], ["Sb", 0.625, 0.125, 0.1429], ["Sb", 0.875, 0.375, 0.1429], ["Sb", 0.625, 0.625, 0.1429], ["Sb", 0.875, 0.875, 0.1429], ["In", 0.9988, 0.9987, 0.094], ["In", 0.2502, 0.25, 0.0941], ["In", 0.0026, 0.5021, 0.093], ["In", 0.2535, 0.7452, 0.0923], ["In", 0.4997, 0.9957, 0.0937], ["In", 0.7555, 0.2424, 0.0966], ["In", 0.5025, 0.4969, 0.0938], ["In", 0.7539, 0.7468, 0.0913], ["Sb", 0.1408, 0.3858, 0.0443], ["Sb", 0.3706, 0.1192, 0.045], ["Sb", 0.1255, 0.8734, 0.0459], ["Sb", 0.3679, 0.6026, 0.0418], ["Sb", 0.6428, 0.3749, 0.0477], ["Sb", 0.851, 0.1001, 0.0451], ["Sb", 0.5995, 0.8473, 0.0458], ["Sb", 0.882, 0.6208, 0.0401], ["In", 0.9697, 0.2677, 0.0277], ["In", 0.2622, 0.9774, 0.9939], ["In", 0.0262, 0.7372, 0.9921], ["In", 0.2522, 0.5163, 0.9745], ["In", 0.5345, 0.2243, 0.0081], ["In", 0.6916, 0.9825, 0.995], ["In", 0.4685, 0.7244, 0.9839], ["In", 0.7867, 0.4573, 0.992], ["Sc", 0.5326, 0.779, 0.7182], ["Sc", 0.9474, 0.2784, 0.7975], ["O", 0.4826, 0.3416, 0.7926], ["Sc", 0.8961, 0.5126, 0.7098], ["O", 0.7585, 0.4126, 0.5889], ["O", 0.9934, 0.631, 0.7272], ["Sc", 0.1455, 0.3825, 0.7372], ["O", 0.7901, 0.1184, 0.7069], ["O", 0.3404, 0.4064, 0.5616], ["O", 0.6709, 0.5306, 0.5167], ["O", 0.6658, 0.051, 0.6124], ["Sc", 0.3665, 0.6008, 0.6495], ["O", 0.9698, 0.4354, 0.8061], ["O", 0.7308, 0.4083, 0.8118], ["O", 0.5171, 0.8255, 0.9393], ["Sc", 0.7342, 0.3933, 0.6476], ["O", 0.1737, 0.5355, 0.7415], ["Al", 0.623, 0.9543, 0.6484], ["O", 0.2391, 0.8149, 0.9079], ["O", 0.5133, 0.2535, 0.9467], ["Sc", 0.4379, 0.6591, 0.8172], ["Al", 0.5076, 0.0086, 0.7141], ["Sc", 0.4323, 0.54, 0.9061], ["Sc", 0.3259, 0.0605, 0.6501], ["Al", 0.4891, 0.2053, 0.789], ["O", 0.5163, 0.6861, 0.6673], ["Al", 0.2441, 0.4605, 0.593], ["O", 0.9873, 0.9299, 0.6466], ["O", 0.1588, 0.6565, 0.9708], ["Sc", 0.2559, 0.0893, 0.9078], ["Al", 0.6231, 0.9453, 0.7928], ["Sc", 0.8524, 0.3084, 0.5601], ["O", 0.6837, 0.7343, 0.7153], ["Sc", 0.3117, 0.6163, 0.7364], ["Al", 0.883, 0.5374, 0.9063], ["Sc", 0.8774, 0.9926, 0.69], ["O", 0.8254, 0.7449, 0.6478], ["O", 0.5854, 0.0759, 0.6788], ["O", 0.3725, 0.934, 0.4978], ["O", 0.0327, 0.2623, 0.7456], ["Sc", 0.0786, 0.5938, 0.5834], ["Sc", 0.6706, 0.5416, 0.9122], ["O", 0.5529, 0.4462, 0.5699], ["O", 0.5957, 0.4782, 0.6453], ["Al", 0.5979, 0.3313, 0.9197], ["Sc", 0.4907, 0.2346, 0.5161], ["Al", 0.4341, 0.0556, 0.848], ["Sc", 0.0223, 0.3541, 0.9392], ["O", 0.0134, 0.0211, 0.8726], ["Sc", 0.8966, 0.238, 0.7067], ["O", 0.3753, 0.0243, 0.7051], ["O", 0.3163, 0.7768, 0.7288], ["Al", 0.8224, 0.6186, 0.6278], ["Sc", 0.2511, 0.0102, 0.7399], ["O", 0.6567, 0.8362, 0.8143], ["O", 0.5513, 0.628, 0.9312], ["Sc", 0.2934, 0.4629, 0.8195], ["O", 0.1718, 0.0011, 0.9425], ["O", 0.541, 0.0175, 0.8226], ["O", 0.9837, 0.3212, 0.6001], ["O", 0.3833, 0.0352, 0.9452], ["Sc", 0.5376, 0.2245, 0.6954], ["O", 0.2431, 0.3593, 0.862], ["O", 0.6529, 0.2779, 0.7225], ["Al", 0.7766, 0.8032, 0.6908], ["Sc", 0.0843, 0.905, 0.9085], ["Sc", 0.8357, 0.5367, 0.8146], ["Sc", 0.73, 0.3885, 0.7529], ["Sc", 0.668, 0.624, 0.757], ["O", 0.1936, 0.325, 0.601], ["Sc", 0.5055, 0.3713, 0.6177], ["O", 0.6201, 0.855, 0.6111], ["Sc", 0.9795, 0.7847, 0.6274], ["O", 0.4364, 0.016, 0.6132], ["O", 0.1551, 0.5258, 0.8238], ["O", 0.3847, 0.1576, 0.8183], ["O", 0.0281, 0.238, 0.9072], ["O", 0.3303, 0.7604, 0.6364], ["Sc", 0.1078, 0.5824, 0.6853], ["O", 0.2401, 0.3432, 0.7809], ["Sc", 0.8738, 0.005, 0.8334], ["O", 0.4699, 0.5837, 0.52], ["Sc", 0.4732, 0.8055, 0.622], ["Sc", 0.065, 0.5958, 0.7835], ["Al", 0.2308, 0.8083, 0.7684], ["O", 0.1232, 0.8568, 0.8506], ["O", 0.4268, 0.7888, 0.873], ["Sc", 0.3149, 0.244, 0.5772], ["Sc", 0.7081, 0.1522, 0.7578], ["O", 0.8047, 0.5335, 0.7548], ["O", 0.4841, 0.3818, 0.4998], ["Sc", 0.2291, 0.8045, 0.6777], ["O", 0.6081, 0.2654, 0.6412], ["Sc", 0.6082, 0.3529, 0.8351], ["O", 0.3477, 0.6407, 0.9429], ["O", 0.9964, 0.066, 0.7132], ["O", 0.4801, 0.2507, 0.5761], ["O", 0.5851, 0.1615, 0.4792], ["O", 0.7019, 0.6401, 0.6046], ["O", 0.5023, 0.651, 0.5976], ["O", 0.9141, 0.3603, 0.9815], ["O", 0.2184, 0.9511, 0.6488], ["Sc", 0.0239, 0.7903, 0.7265], ["Sc", 0.7272, 0.1454, 0.6522], ["Sc", 0.2672, 0.7461, 0.5797], ["O", 0.9877, 0.4641, 0.8984], ["Sc", 0.7446, 0.7986, 0.5892], ["O", 0.6802, 0.7677, 0.8897], ["Sc", 0.2842, 0.8337, 0.85], ["O", 0.391, 0.8359, 0.5718], ["O", 0.0582, 0.1024, 0.6059], ["Sc", 0.5385, 0.1129, 0.5932], ["O", 0.7166, 0.3088, 0.5265], ["Sc", 0.4677, 0.4428, 0.7433], ["O", 0.013, 0.2272, 0.6661], ["O", 0.8862, 0.846, 0.7157], ["Al", 0.4913, 0.1182, 0.938], ["O", 0.0236, 0.64, 0.5284], ["O", 0.1719, 0.1162, 0.8567], ["Al", 0.6747, 0.425, 0.548], ["O", 0.7902, 0.5427, 0.8721], ["Sc", 0.0495, 0.7889, 0.5337], ["O", 0.8716, 0.08, 0.6392], ["O", 0.2694, 0.5982, 0.5923], ["O", 0.6094, 0.4863, 0.7445], ["O", 0.3825, 0.5364, 0.7799], ["Sc", 0.0925, 0.0348, 0.6599], ["O", 0.3564, 0.4356, 0.6352], ["O", 0.4302, 0.3301, 0.702], ["O", 0.1891, 0.1105, 0.6989], ["O", 0.5111, 0.0967, 0.8883], ["O", 0.7332, 0.0293, 0.7914], ["Sc", 0.6464, 0.1146, 0.8563], ["O", 0.8238, 0.2474, 0.7656], ["O", 0.8366, 0.3752, 0.7099], ["O", 0.8871, 0.8598, 0.5833], ["O", 0.649, 0.259, 0.881], ["Sc", 0.9906, 0.798, 0.8272], ["O", 0.1651, 0.4049, 0.9405], ["Al", 0.6701, 0.7279, 0.8396], ["O", 0.7802, 0.9256, 0.954], ["Sc", 0.2279, 0.2284, 0.8194], ["O", 0.5612, 0.6539, 0.8547], ["Sc", 0.1141, 0.9949, 0.8197], ["O", 0.3576, 0.2183, 0.6401], ["Al", 0.3293, 0.3311, 0.6681], ["O", 0.9515, 0.3813, 0.5247], ["O", 0.7551, 0.0201, 0.8728], ["O", 0.3383, 0.9801, 0.8699], ["O", 0.5587, 0.922, 0.7479], ["O", 0.2085, 0.3403, 0.6879], ["Sc", 0.3881, 0.8895, 0.9214], ["O", 0.9857, 0.9325, 0.7978], ["O", 0.2452, 0.6398, 0.6817], ["O", 0.5231, 0.6882, 0.7657], ["O", 0.5588, 0.4373, 0.888], ["O", 0.2955, 0.2221, 0.9213], ["Al", 0.545, 0.7419, 0.8985], ["O", 0.1373, 0.4726, 0.5537], ["O", 0.5827, 0.0888, 0.9756], ["O", 0.8863, 0.8571, 0.861], ["O", 0.132, 0.2001, 0.5303], ["O", 0.1087, 0.7459, 0.7756], ["O", 0.3422, 0.2181, 0.5199], ["O", 0.6182, 0.2081, 0.808], ["O", 0.4985, 0.0651, 0.5395], ["O", 0.7317, 0.6465, 0.8082], ["Sc", 0.3735, 0.9794, 0.5552], ["O", 0.1563, 0.8908, 0.7239], ["O", 0.6791, 0.4132, 0.9463], ["Sc", 0.0874, 0.3571, 0.6477], ["Al", 0.1295, 0.09, 0.5612], ["O", 0.0773, 0.2725, 0.8315], ["O", 0.0338, 0.4433, 0.6956], ["O", 0.1011, 0.7541, 0.5898], ["O", 0.3716, 0.5556, 0.8551], ["O", 0.6991, 0.7537, 0.536], ["O", 0.2592, 0.081, 0.5762], ["O", 0.1605, 0.1081, 0.775], ["Al", 0.5889, 0.6095, 0.6344], ["O", 0.9443, 0.6277, 0.6091], ["Sc", 0.9293, 0.0096, 0.5904], ["O", 0.8125, 0.5653, 0.9463], ["Al", 0.4432, 0.4608, 0.5384], ["O", 0.8846, 0.1622, 0.5729], ["Al", 0.0339, 0.1595, 0.8662], ["O", 0.304, 0.7356, 0.8046], ["Al", 0.0913, 0.1454, 0.7324], ["Sc", 0.0787, 0.4177, 0.8509], ["Sc", 0.08, 0.3339, 0.5549], ["O", 0.2475, 0.927, 0.7931], ["O", 0.0497, 0.9906, 0.5411], ["Al", 0.2688, 0.3482, 0.9137], ["O", 0.3258, 0.8301, 0.9748], ["O", 0.0128, 0.8091, 0.9397], ["O", 0.129, 0.5044, 0.6308], ["O", 0.8224, 0.265, 0.6447], ["Al", 0.9389, 0.2, 0.6223], ["O", 0.5159, 0.1339, 0.7457], ["O", 0.928, 0.8435, 0.4991], ["Sc", 0.7765, 0.8867, 0.901], ["O", 0.2033, 0.787, 0.5261], ["O", 0.7371, 0.9234, 0.6737], ["O", 0.8078, 0.5269, 0.6624], ["Al", 0.2518, 0.7341, 0.9485], ["O", 0.3574, 0.4342, 0.9344], ["O", 0.0781, 0.7446, 0.6734], ["O", 0.9546, 0.6481, 0.8181], ["O", 0.928, 0.1528, 0.8308], ["O", 0.5171, 0.8945, 0.6749], ["Sc", 0.5936, 0.637, 0.5488], ["O", 0.4024, 0.5397, 0.7033]]}, "definitions": "The barrier for holes is the channel's valence edge less the insulator's, and that for electrons is the insulator's conduction edge less the channel's. By our own rule, the glass's valence edge passes over one filled level for every 20 anions, which in oxides usually puts it 0.2 to 0.7 eV under the highest, and with nitrogen can put it further. Its conduction edge passes over up to as many empty levels that are spread over fewer than ten atoms.", "notes_on_the_results": {"caveats": ["The channel has next to no gap in this calculation, and any that the real one has would lower the barrier for electrons."]}, "run_times": ["r²SCAN and HSE06 on the channel's crystal in our DFT code (8 atoms): 59 s on 16 vCPUs (AMD EPYC).", "melt, quench and vibrations of the glass with PET-MAD, 6 runs (110 atoms): 3,512 to 3,776 s each on 4 vCPUs (AMD EPYC).", "r²SCAN relaxation of the glass in our DFT code, 6 runs (110 atoms): 151 to 468 s each on 16 vCPUs (AMD EPYC).", "levels of the glass in our DFT code, once with HSE06 and twice with dielectric-dependent PBE0, 6 runs (110 atoms): 297 to 659 s each on 16 vCPUs (AMD EPYC, Intel Xeon).", "melt and quench of the insulator on the channel with PET-MAD, 10 runs (300 atoms): 729 to 1,687 s each on 16 vCPUs (AMD EPYC, Intel Xeon).", "r²SCAN relaxation of the stack in our DFT code, 10 runs (300 atoms): 378 to 933 s each on 16 vCPUs (AMD EPYC, Intel Xeon)."]}